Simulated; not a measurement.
{"formula": "LiHgSBr", "space_group": "Pmma", "property": "refractive index and optical absorption", "method": {"name": "r²SCAN+rVV10 by independent particles, moved to HSE06's gap, without excitons, local fields, phonons or spin–orbit coupling", "program": "dft", "known_error": "In our tests on 54 crystals with direct gaps over 1.2 eV, it missed the refractive index measured below the gap by 3% on average, while Abbe numbers were about a quarter too high, and absorption near the edge was often only half the measured."}, "notes": ["Local fields would lower the index and the absorption most for light polarised perpendicular to its layers. In our tests on four layered semiconductors, that index less the one within the layers was 0.2 to 0.6 too high, so a large birefringence may be half the real one, and a small one many times too small or of the wrong sign. If p, d or f levels of Hg form a band edge, spin–orbit coupling mixes them, which can brighten a weak or forbidden transition, though not one that parity forbids, and can shrink the spread between polarisations.", "The onsets share the error of HSE06's gap. In our tests on 150 semiconductors to which it gave 1 to 4 eV, HSE06 missed the measured gap by 0.3 eV on average, and was up to about 1 eV too narrow in ionic ones.", "The remaining notes are on the crystal's structure and ground state.", "The gap in r²SCAN+rVV10 is typically 20 to 30% too narrow, by our tests."], "caution": "Some of these results are doubtful; see the notes after them.", "structure": {"cell": {"a": 10.081, "b": 4.377, "c": 9.202}, "sites": [["Li", "4i", 0.0912, 0, 0.283], ["Hg", "2b", 0, 0.5, 0], ["Hg", "2f", 0.25, 0.5, 0.7234], ["S", "4j", 0.0161, 0.5, 0.7441], ["Br", "2e", 0.25, 0, 0.0565], ["Br", "2e", 0.25, 0, 0.4872]], "relaxed_in": "r²SCAN+rVV10", "starting_structure": "a calculated one, made by putting other elements into a structure from the Materials Project or the Crystallography Open Database and relaxing it with the learned potential PET-OMat"}, "values": {"refractive_index_at_long_wavelengths": 2.07, "electronic_permittivity": 4.28, "refractive_index_at_589_nm": 2.14, "refractive_index_at_589_nm_by_polarisation": {"along a": 2.23, "along b": 1.96, "along c": 2.23}, "birefringence_at_long_wavelengths": 0.235, "birefringence_at_589_nm": 0.266, "abbe_number": 20, "onset_of_direct_absorption_at_1_per_μm_eV": 4.04, "onset_above_band_gap_eV": 0.26, "onset_of_direct_absorption_at_10_per_μm_eV": 4.56, "direct_absorption_at_589_nm_per_μm": 0, "efficiency_of_an_ideal_solar_cell_0.5_μm_thick_by_direct_absorption_percent": 0.0}, "ground_state": {"method": "r²SCAN+rVV10", "program": "dft", "energy_above_hull_meV_per_atom": 38, "magnetic_order": "none"}, "notes_on_the_results": {"notes": ["Every transition is moved up by 0.70 eV, which makes the least direct gap 3.78 eV, as in HSE06. That is also its band gap.", "The transition across r²SCAN+rVV10's least direct gap, at Γ, is forbidden or nearly so: its Kane energy 2|p|²/m is under 0.01 eV. The first transition at that point whose mean Kane energy is 1 eV or more lies 0.16 eV higher.", "Some polarisation reaches 1 per μm at 3.95 eV, and at 4.26 eV all of them do, a spread of 0.32 eV. By axis, it is first reached at 4.25 eV along a, 3.95 eV along b and 4.26 eV along c.", "Up to 11 eV, the mean ε₂, smoothed by 0.1 eV, has peaks of 7.1 at 6.4 eV, 6.6 at 7.1 eV and 4.5 at 8.6 eV.", "Spin–orbit coupling, which is left out, narrows the least direct gap by 0.07 eV, and may move the onsets by as much."]}, "run_times": {"this_property": ["HSE06 single point with band energies (16 atoms, 12 k-points, bands at 5 k-points): 11 s on 16 vCPUs (AMD EPYC).", "r²SCAN+rVV10 single point with independent-particle optics (16 atoms, 40 k-points, 20-point k-mesh for the optics, 146 bands, k·p interpolation between the k-points): 1.9 min on 4 vCPUs (Intel Xeon).", "r²SCAN+rVV10 single point with independent-particle optics (16 atoms, 40 k-points, 1 k-point for the optics, 33 empty bands): 40 s on 4 vCPUs (Intel Xeon).", "Together these used 13 vCPU-minutes."]}}